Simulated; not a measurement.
{"formula": "K3SbO3", "space_group": "P2_13", "property": "spin–orbit splittings at the band edges", "method": {"name": "r²SCAN with spin–orbit coupling", "program": "dft", "known_error": "In our tests on 11 semiconductors with no atom heavier than tellurium, r²SCAN's split-off energies were typically 5% under the measured ones (in Carrier and Wei, arXiv:cond-mat/0403409), while its gaps are usually too narrow, and its spin splittings have had only one test against measurement (Sakano et al., arXiv:1205.3005)."}, "notes": ["The bands, and so the gap, were made self-consistent with spin–orbit coupling, with no atom moved.", "Coordinates of k are in the reciprocal axes of the conventional cell.", "The remaining notes are on the crystal's structure and ground state.", "The gap in r²SCAN is typically 20 to 30% too narrow, by our tests."], "values": {"r²SCAN_gap_without_the_coupling_eV": 3.71, "r²SCAN_gap_with_the_coupling_eV": 3.7, "valence_top_at": "near k = (0.33, 0.33, 0.33)", "conduction_bottom_at": "near k = (0.46, 0.46, 0.46)", "valence_spin_splitting_meV": 2, "conduction_spin_splitting_meV": 23, "conduction_spin_splitting_coefficient_α_eV_Å": "under 0.05"}, "structure": {"cell": {"a": 8.36}, "sites": [["K", "4a", 0.0238, 0.0238, 0.0238], ["K", "4a", 0.284, 0.284, 0.284], ["K", "4a", 0.7893, 0.7893, 0.7893], ["Sb", "4a", 0.5141, 0.5141, 0.5141], ["O", "12b", 0.0054, 0.2138, 0.4416]], "relaxed_in": "r²SCAN", "starting_structure": "a measured one from the Crystallography Open Database"}, "ground_state": {"method": "r²SCAN", "program": "dft", "energy_above_hull_meV_per_atom": 0, "magnetic_order": "none"}, "notes_on_the_results": {"notes": ["Without the coupling, neither edge is a threefold level that lies clear of the other bands, so no split-off energy is given.", "Spins at the valence edge: the band's two branches lie 1.9 meV apart. The edge is a valley away from the k-points at which time reversal makes them meet, so it has no linear coefficient.", "Spins at the conduction edge: the next level's spin isn't opposed to the edge's. The edge and the nearest level with an opposed spin lie 23 meV apart. The edge lies 0.054 Å⁻¹ from R, where time reversal makes them meet, and 4.3 meV lower than the band there. Near R they have no splitting that is linear in k, or one with a coefficient under 0.05 eV Å.", "The remaining notes are on the crystal's structure and ground state.", "An estimate puts this formula's other structure higher. It rests on a stored DFT result in the DFT code's r²SCAN+rVV10, shifted by a fit to the scale of the DFT code's r²SCAN. Only the shift depends on a structure that a learned potential relaxed."]}, "run_times": {"this_property": ["r²SCAN+SOC single point with band energies (28 atoms, 3×3×3 k-mesh, with a search for the band edges over many further k-points): 90 s on 16 vCPUs (AMD EPYC)."]}}